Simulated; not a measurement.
{"material": "amorphous As₂₇Se₄₃S₃₀", "family": "selector and phase-change alloys", "design": {"base": "Se", "second": "As", "second_percent": 27, "third": "S", "third_percent": 30, "fourth": null, "fourth_percent": 0}, "nominal_atomic_percent": {"As": 27.0, "S": 30.0, "Se": 43.0}, "method": "One cell of this glass, which learned potentials quenched from the melt and DFT then relaxed. One cell's values scatter about the glass's. The melts were cooled under a load, which was chosen to bring six trial glasses near their measured densities. So fast a quench leaves more disorder than a real glass has, and the composition may really crystallise or unmix. VASP then calculated the cells in r²SCAN+rVV10 at one k-point, without spin. A cell counts as relaxed if no force is over 0.15 eV/Å. A learned potential proposes how the ions follow a strain or a field, and directions in which it slides are pinned. That can leave one cell's modulus a fifth too high. The moduli are Voigt's averages, an upper bound. Neighbours are counted within 0.4 Å of the sum of their covalent radii but not across four-membered rings, and their means are over the atoms. The mean bond length averages each kind of bond's median. The formation energy is from the elements' crystals and molecules, whose runs had their own cutoff and k-meshes, with no correction. The electrons' responses are plain r²SCAN's. The spectrum is of independent electrons on a finer mesh, with the empty bands raised by HSE06's shift. Tauc's line is fitted where α is 100,000 to 400,000 per cm. The index is at 1550 nm, from that spectrum alone. The index leaves out the defects' absorption, below the Tauc gap or under 0.25 eV in r²SCAN. A nearly gapless cell's index can be a fifth from the others'.", "check_against_measurements": {"summary": "Against measurements on chalcogenide films and glasses, this method's mean error, and its root-mean-square error in a change, were: density 3% low and 4% (32 cases, and 1 with no value); Young's modulus 14% low and 20% (32 cases); index 7% high and 11% (18 cases); dielectric constant κ 4% high and 24% (8 cases, and 2 with no value); Tauc gap 22% low and 29% (27 cases). Over amorphous materials of all sorts, they were 1% high and 2% for 50 bond lengths, and 1% high and 13% for 53 coordination numbers. Between like materials the Tauc gap did no better than predicting no change. There were too few cases to judge dielectric constant κ. No formation energy or thermal conductivity was compared.", "properties": {"density": {"bar": "met", "least_change_taken_as_resolved": "10%"}, "Young's modulus": {"bar": "missed, with an error in a change of 20%, against a bar of 13% and 44% for predicting no change", "least_change_taken_as_resolved": "22%"}, "refractive index": {"bar": "missed, with an error in a change of 11%, against a bar of 3.5% and 22% for predicting no change", "least_change_taken_as_resolved": "13%"}, "mean bond length": {"bar": "missed, with an error in a change of 2.7% among films, against a bar of 2% and 22% for predicting no change", "least_change_taken_as_resolved": "4%"}, "mean coordination number": {"bar": "missed, with an error in a change of 13% (15% among films), against a bar of 10% and 69% for predicting no change", "least_change_taken_as_resolved": "17%"}}, "failed": {"Tauc gap, between like materials": "an error in a change of 29%, against a bar of 9% and 24% for predicting no change"}}, "atoms_in_the_cell": {"As": 28, "S": 31, "Se": 44}, "density_g_per_cm3": 3.725, "youngs_modulus_gpa": 15.46, "mean_coordination": 2.272, "mean_bond_length_angstrom": 2.334, "formation_energy_ev_per_atom": 0.008, "refractive_index": 2.579, "tauc_gap_ev": 1.677, "bulk_modulus_gpa": 12.114, "shear_modulus_gpa": 6.005, "hse06_gap_between_levels_at_gamma_ev": 0.357, "failures": ["It gave no response to a field. Its gap in r²SCAN is under 0.25 eV, which is too narrow for a finite field."], "structure_from_the_learned_potential": {"cubic_cell_side_angstrom": 14.294, "positions_angstrom": {"As": [[3.866, 8.771, 12.403], [0.672, 12.065, 3.825], [7.532, 1.257, 9.274], [11.649, 12.271, 14.1], [9.068, 5.705, 3.07], [8.157, 9.581, 8.641], [3.238, 1.618, 0.256], [0.908, 4.34, 0.479], [12.047, 6.403, 13.828], [4.662, 6.645, 1.446], [0.57, 7.884, 14.008], [12.049, 12.245, 6.506], [14.162, 13.722, 9.672], [1.985, 13.254, 12.217], [5.608, 3.374, 7.245], [0.893, 4.679, 9.892], [6.539, 5.964, 5.15], [9.468, 0.3, 1.424], [11.257, 7.739, 4.212], [5.677, 13.715, 12.859], [12.374, 3.892, 11.415], [1.196, 7.249, 6.429], [0.402, 9.953, 7.741], [8.946, 4.447, 10.458], [1.552, 4.745, 4.057], [9.245, 6.352, 7.329], [10.117, 9.139, 1.081], [2.53, 11.701, 1.155]], "S": [[13.182, 0.249, 11.61], [8.289, 4.538, 4.945], [9.526, 10.868, 9.933], [5.628, 0.115, 9.749], [10.382, 2.833, 11.092], [12.206, 4.336, 0.1], [6.424, 8.111, 1.219], [9.399, 12.652, 0.284], [12.048, 2.557, 5.629], [11.162, 13.68, 8.039], [8.987, 7.845, 3.898], [5.241, 9.083, 4.124], [2.727, 8.716, 0.021], [5.129, 1.417, 1.525], [3.181, 3.83, 0.065], [0.355, 9.248, 5.586], [7.072, 12.523, 4.62], [4.802, 4.569, 5.513], [12.877, 12.486, 2.827], [2.16, 13.349, 2.731], [5.883, 4.845, 2.183], [8.669, 3.657, 0.239], [11.275, 5.563, 3.515], [11.981, 8.846, 2.344], [1.185, 5.908, 2.132], [3.058, 12.077, 6.392], [1.117, 5.875, 13.101], [1.093, 12.047, 10.538], [9.571, 4.32, 8.278], [7.082, 3.06, 10.599], [9.681, 0.272, 6.937]], "Se": [[0.229, 9.002, 11.91], [11.83, 12.768, 11.719], [4.946, 1.053, 4.607], [11.76, 6.184, 11.403], [6.366, 9.324, 10.292], [12.876, 0.408, 2.693], [1.253, 13.204, 6.97], [9.672, 7.832, 9.231], [2.153, 4.335, 7.872], [11.697, 0.989, 0.755], [2.147, 8.265, 10.785], [14.027, 5.65, 5.397], [0.512, 2.749, 3.273], [1.261, 10.154, 2.494], [4.276, 1.413, 6.819], [8.528, 1.535, 13.854], [9.063, 0.007, 10.809], [9.043, 11.866, 4.006], [4.861, 6.581, 11.967], [3.764, 7.541, 3.553], [12.437, 10.65, 8.243], [14.187, 7.62, 8.406], [1.006, 1.111, 4.985], [0.722, 12.162, 13.958], [5.627, 9.939, 2.135], [4.505, 1.448, 12.479], [6.109, 12.788, 8.251], [13.808, 1.892, 6.724], [4.065, 12.006, 12.266], [6.873, 6.633, 7.469], [10.805, 0.803, 5.07], [4.229, 4.194, 9.028], [8.176, 12.184, 11.111], [1.458, 2.622, 11.113], [4.194, 11.47, 8.174], [11.288, 9.988, 13.406], [9.724, 6.985, 0.092], [1.661, 1.053, 9.37], [7.2, 0.518, 4.697], [13.051, 4.113, 9.004], [6.987, 7.556, 11.722], [10.131, 10.856, 5.866], [5.5, 13.612, 1.055], [6.656, 4.494, 0.086]]}}, "structure_relaxed_by_dft": {"cubic_cell_side_angstrom": 14.305, "positions_angstrom": {"As": [[3.878, 8.676, 12.468], [0.551, 11.83, 3.903], [7.358, 1.073, 9.211], [11.711, 12.323, 14.164], [9.084, 5.714, 3.015], [8.105, 9.578, 8.731], [3.136, 1.75, 0.33], [0.857, 4.296, 0.234], [11.865, 6.449, 13.564], [4.729, 6.645, 1.554], [0.476, 7.831, 13.838], [12.073, 12.097, 6.56], [14.186, 13.982, 9.887], [1.99, 13.247, 12.395], [5.698, 3.505, 7.247], [0.861, 4.719, 9.736], [6.532, 5.983, 5.087], [9.739, 0.464, 1.518], [11.315, 7.769, 4.057], [5.612, 13.785, 13.012], [12.329, 3.834, 11.526], [1.477, 7.238, 6.459], [0.485, 9.895, 7.957], [8.922, 4.311, 10.408], [1.566, 4.951, 3.673], [9.232, 6.369, 7.356], [10.01, 9.174, 0.949], [2.453, 11.472, 1.298]], "S": [[13.298, 0.47, 11.875], [8.323, 4.589, 4.934], [9.561, 10.833, 9.989], [5.543, 14.197, 9.964], [10.396, 2.708, 11.002], [11.895, 4.288, 13.973], [6.486, 8.107, 1.248], [9.529, 12.756, 0.47], [12.184, 2.722, 5.784], [11.176, 13.551, 8.089], [9.039, 7.869, 3.815], [5.375, 9.175, 4.127], [2.601, 8.537, 0.015], [4.947, 1.433, 1.639], [3.143, 3.998, 0.378], [0.913, 9.406, 5.788], [7.24, 12.591, 4.523], [4.786, 4.591, 5.505], [12.822, 12.492, 2.934], [2.123, 13.094, 2.922], [5.97, 4.825, 2.197], [8.638, 3.678, 0.066], [11.318, 5.569, 3.395], [11.922, 8.87, 2.137], [0.516, 5.856, 1.874], [3.14, 12.613, 6.469], [0.934, 5.821, 12.853], [0.996, 12.186, 10.659], [9.542, 4.299, 8.228], [7.039, 2.956, 10.49], [9.839, 0.279, 6.944]], "Se": [[0.263, 9.052, 11.773], [11.714, 13.213, 11.858], [5.119, 1.06, 4.681], [11.769, 6.118, 11.138], [6.378, 9.375, 10.498], [13.03, 0.385, 2.725], [1.118, 13.244, 6.85], [9.534, 7.766, 9.351], [2.199, 4.213, 7.793], [11.977, 0.985, 0.711], [2.223, 8.3, 10.745], [14.245, 5.899, 5.187], [0.496, 2.85, 3.22], [1.035, 9.925, 2.489], [4.594, 1.352, 6.945], [8.566, 1.48, 13.977], [8.973, 0.022, 10.763], [9.176, 11.822, 3.932], [4.745, 6.466, 11.883], [3.848, 7.634, 3.635], [12.452, 10.489, 8.271], [14.302, 7.51, 8.338], [1.106, 1.3, 4.897], [0.73, 12.0, 14.037], [5.721, 9.971, 2.122], [4.474, 1.508, 12.568], [5.964, 12.418, 8.652], [14.033, 2.049, 6.792], [4.078, 12.016, 12.324], [6.851, 6.698, 7.404], [11.046, 0.933, 5.181], [4.212, 4.135, 9.045], [8.282, 12.149, 11.214], [1.578, 2.852, 11.236], [3.894, 11.469, 8.228], [11.146, 10.107, 13.319], [9.588, 7.051, 14.161], [1.886, 1.085, 9.774], [7.376, 0.586, 4.542], [13.116, 3.956, 8.881], [6.909, 7.345, 11.614], [10.138, 10.79, 5.853], [5.036, 13.618, 1.137], [6.589, 4.401, 0.046]]}}, "run_times": ["melt and quench on a learned NEP in LAMMPS, and an anneal on PET-MAD-S 1.6, 6 runs (97 to 103 atoms): 760 to 1,125 s each on 4 vCPUs (AMD EPYC, Intel Xeon).", "r²SCAN+rVV10 relaxation in VASP, 6 runs (97 to 103 atoms): 479 to 1,387 s each on 16 vCPUs (AMD EPYC, Intel Xeon).", "r²SCAN response to a field in VASP, 2 runs (97 atoms): 937 to 2,087 s each on 16 vCPUs (AMD EPYC, Intel Xeon).", "r²SCAN+rVV10 force constants in VASP, 2 runs (97 atoms): 400 to 455 s each on 16 vCPUs (AMD EPYC, Intel Xeon).", "r²SCAN+rVV10 elastic constants in VASP, 6 runs (97 to 103 atoms): 1,012 to 1,489 s each on 16 vCPUs (AMD EPYC, Intel Xeon).", "HSE06 levels in VASP, 4 runs (97 to 103 atoms): 160 to 1,809 s each on 16 vCPUs (AMD EPYC, Intel Xeon).", "r²SCAN optical spectrum in VASP, 4 runs (97 to 103 atoms): 359 to 665 s each on 16 vCPUs (AMD EPYC, Intel Xeon).", "r²SCAN response to a field in VASP, with no result, 2 runs: 175 to 208 s each on 16 vCPUs (AMD EPYC, Intel Xeon)."]}